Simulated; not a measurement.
{"formula": "Na3Bi2SbTe6", "space_group": "C2/m", "property": "electric field gradients and quadrupole couplings", "method": {"name": "r²SCAN+rVV10", "program": "dft", "known_error": "In our tests on 74 crystals, 83 quadrupole couplings of various elements lay typically 10% from the measured ones, and within 25% four times in five, though small ones can be far off."}, "notes": ["The gradients are for atoms at rest. Vzz is the tensor's principal value of largest size. A coupling is the size of eQVzz/h, for the isotope's tabulated quadrupole moment Q (Stone, IAEA, INDC(NDS)-0833, 2021, and for Bi arXiv:2503.19488). A site's number counts its element's sites in the structure's order. The gradients are calculated with harder PAW data than usual, which can change the gradients at elements other than Bi by about a tenth.", "Spin–orbit coupling is left out, which can move the gradients at and beside Bi, Sb and Te. In our tests it moved some heavy elements' by next to nothing, and Bi's in Bi₂Se₃ by over half.", "The remaining notes are on the crystal's structure and ground state.", "The ground state's two gaps alone don't show whether spin–orbit coupling has inverted the bands.", "Without spin–orbit coupling, the gap in r²SCAN+rVV10 of a compound of Pb, Bi or Po can be far wider than the real one, as it is in PbTe and Bi₂Te₃.", "With spin–orbit coupling a gap in r²SCAN+rVV10 is usually too narrow, unless the bands are inverted, so it needn't be nearer the real one than the gap without."], "values": {"sites": {"Na1": {"Vzz_1e21_V_per_m2": -0.167, "asymmetry": 0.72, "isotope": "23Na", "quadrupole_coupling_size_MHz": 0.419, "highest_NQR_line_MHz": 0.227}, "Na2": {"Vzz_1e21_V_per_m2": -0.139, "asymmetry": 0.16, "isotope": "23Na", "quadrupole_coupling_size_MHz": 0.351, "highest_NQR_line_MHz": 0.176}, "Bi": {"Vzz_1e21_V_per_m2": 3.16, "asymmetry": 0.09, "Vzz_axis": "at 53° to its shortest bond (to Te)", "isotope": "209Bi", "quadrupole_coupling_size_MHz": 32.2, "highest_NQR_line_MHz": 5.36}, "Sb": {"Vzz_1e21_V_per_m2": 1.47, "asymmetry": 0.2, "isotope": "121Sb", "quadrupole_coupling_size_MHz": 19.3, "highest_NQR_line_MHz": 5.74}, "Te1": {"Vzz_1e21_V_per_m2": 3.13, "asymmetry": 0.18}, "Te2": {"Vzz_1e21_V_per_m2": 3.48, "asymmetry": 0.22}}}, "structure": {"cell": {"a": 7.672, "b": 13.288, "c": 7.932, "beta": 108.79}, "sites": [["Na", "2a", 0, 0, 0], ["Na", "4g", 0, 0.3311, 0], ["Bi", "4h", 0, 0.1662, 0.5], ["Sb", "2d", 0, 0.5, 0.5], ["Te", "4i", 0.2521, 0, 0.7385], ["Te", "8j", 0.2431, 0.3363, 0.7384]], "relaxed_in": "r²SCAN+rVV10", "starting_structure": "a calculated one from the Alexandria database"}, "ground_state": {"method": "r²SCAN+rVV10", "program": "dft", "energy_above_hull_meV_per_atom": 1, "magnetic_order": "none"}, "notes_on_the_results": {"notes": ["By Löwdin's projections, Bi's p orbital along the axis of Vzz holds 0.83 electrons, and the two across it 0.84 each on average. These counts move charge from anions to cations, so they compare only between sites with like neighbours, and to about 0.03 electron. In our tests an imbalance of under 0.2 electron followed the gradient poorly."]}, "run_times": {"this_property": ["r²SCAN+rVV10 single point with electric field gradients (12 atoms, 96 k-points, 800 eV cutoff): 20 s on 16 vCPUs (Intel Xeon).", "r²SCAN+rVV10 single point (12 atoms, 96 k-points): 17 s on 16 vCPUs (Intel Xeon).", "Together these used 9.9 vCPU-minutes."]}}